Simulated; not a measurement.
{"formula": "CaZnGe2O6", "space_group": "C2/c", "property": "point defect", "of": {"defect": "N on O's site", "site": ["O", "8f", 0.1413, 0.0294, 0.0153]}, "method": {"name": "HSE06 supercell at one k-point, with the atoms held where r²SCAN left them after a search in PBEsol, and corrected for its size", "program": "VASP 6.6.1, with our DFT code for the band gap and the permittivities, and pydefect 0.10.1 for the correction"}, "notes": ["Only the nearest neighbours are listed, so longer bonds may be left out.", "The remaining notes are on the crystal's structure and ground state.", "The gap in r²SCAN is typically 20 to 30% too narrow, by our tests."], "caution": "Some of these results are doubtful; see the notes after them.", "values": {"host_band_gap_eV": 4.5, "stable_charges": null, "transition_levels": [{"charges": "+3/+2", "above_valence_band_eV": 0.13, "below_conduction_band_eV": 4.37}, {"charges": "+2/0", "above_valence_band_eV": null, "below_conduction_band_eV": null}, {"charges": "0/-1", "above_valence_band_eV": 1.71, "below_conduction_band_eV": 2.79}]}, "structure": {"cell": {"a": 10.173, "b": 8.958, "c": 5.434, "beta": 105.26}, "sites": [["Ca", "4e", 0, 0.1956, 0.25], ["Zn", "4e", 0, 0.5916, 0.25], ["Ge", "8f", 0.2157, 0.0986, 0.7732], ["O", "8f", 0.1085, 0.4076, 0.1343], ["O", "8f", 0.1372, 0.2631, 0.6564], ["O", "8f", 0.1413, 0.0294, 0.0153]], "relaxed_in": "r²SCAN", "starting_structure": "a measured one from the Crystallography Open Database"}, "ground_state": {"method": "r²SCAN", "program": "our DFT code", "energy_above_hull_meV_per_atom": 10, "magnetic_order": "none"}, "notes_on_the_results": {"notes": ["Charges from +3 to −1 were calculated, in a supercell of 80 atoms whose images lie 10.2 Å apart. There, at one mean-value k-point, away from Γ, VASP relaxed 18 defect structures with PBEsol, and then, with r²SCAN, the best at each charge that the defect held. A relaxation stops, often at its first step in the second functional, once it is predicted to gain under 4 meV more in the first or 8 meV in the second, and that gain is counted. One that runs out of steps may have up to 50 meV left. The size correction (after Kumagai and Oba) uses a static permittivity of 9.9 to 10.4 by axis. Of three sites it is on the one that is lowest at a charge of −1, by 0.64 and 0.94 eV in PBEsol. Its other charges were started only there, and on another site its levels may differ.", "VASP then ran HSE06 on five of the defect's structures and on the perfect cell, with the atoms held. Those are the states that were stable in r²SCAN or might become so, and the hybrid hasn't tested any other charge. The valence-band top is the perfect cell's highest level, moved by r²SCAN's step from its k-point to the true top, and the gap of 4.5 eV is HSE06's by our DFT code.", "The study in r²SCAN has these doubts. The closed shell at a charge of +1 came out unstable beside a stable open one, from whose structure it wasn't started. So a lower form or spin of it may have been missed, and its energy and levels aren't settled. The hybrid ran only on its structures, so a level beside a charge of +1 isn't settled here either.", "As the Fermi level rises through the gap, the defect's charge seems to go from +3 to +2, then 0, then −1. (+3/+2) lies 0.13 eV above the valence-band top and 4.37 eV below the conduction-band bottom. (+2/0) isn't settled, and came out 0.81 eV above the valence-band top and 3.70 eV below the conduction-band bottom. It takes more than one electron at once (negative U), and there the charge +1 lies 1.25 eV higher. (0/−1) lies 1.71 eV above the valence-band top and 2.79 eV below the conduction-band bottom.", "Counting from the valence-band top, the study from r²SCAN's energies, in the same gap, has (+3/+2) at 0.36 eV; (+2/0) at 0.59 eV; (0/−1) at 1.77 eV. Not all of that study's levels are settled.", "At a charge of −1, it has 2 Ge at 1.79 Å and 2 Ca at 2.45 to 2.56 Å, where O had 2 Ge at 1.80 Å and 2 Ca at 2.62 to 2.67 Å. At a charge of 0, with one unpaired electron and 76% of the atoms' spin on one N, it has 2 Ge at 1.86 Å and 1 Ca at 2.48 Å, where O had 2 Ge at 1.80 Å and 2 Ca at 2.62 to 2.67 Å (of which 1 Ca is now 3.03 Å away), and lies 0.3 Å off the site. At a charge of +2, with one unpaired electron and 92% of the atoms' spin on one O and one N, it has 1 O at 1.31 Å, 2 Ge at 1.86 to 1.93 Å and 1 Ca at 2.80 Å, where O had 2 Ge at 1.80 Å and 2 Ca at 2.62 to 2.67 Å (of which 1 Ca is now 3.20 Å away), and lies 0.5 Å off the site, and one O atom has moved 1.1 Å towards the defect's site. At a charge of +3, it has 1 O at 1.24 Å, 2 Ge at 1.90 to 1.98 Å and 1 Ca at 2.81 Å, where O had 2 Ge at 1.80 Å and 2 Ca at 2.62 to 2.67 Å (of which 1 Ca is now 3.54 Å away), and lies 0.8 Å off the site, and one O atom has moved 1.4 Å towards the defect's site.", "At a charge of +3, HSE06 leaves a force of 0.9 eV/Å, net of any in the perfect cell, on an atom, so that state might gain up to some tenths of an eV by relaxing.", "That near the valence-band top, and at so high a charge, (+3/+2) may not lie in the gap at all, given the error of the correction for the cell's size.", "In the study in r²SCAN, the last hole at a charge of +3 is bound hardly more deeply, if at all, than one that traps itself in the perfect crystal, which gains 0.47 eV with its self-interaction avoided. So it may belong or pass to the host, and that charge may not be stable. HSE06 often makes so wide a gap too narrow, by a few tenths of an eV or, in the widest, by over 2 eV, so levels may lie further from one edge or both than is given, and one just inside the true gap may be missed."], "on_the_method": {"known_error": "Only two deep acceptors' levels were checked, which were 0.06 and 0.13 eV deeper than measured."}}, "run_times": {"this_property": ["Our DFT code, r²SCAN single point (20 atoms, 45 k-points): 20 s on 4 vCPUs (Intel Xeon Platinum 8488C).", "Our DFT code, HSE06 single point with band energies (20 atoms, 30 k-points, bands at 1 k-point): 74 s on 16 vCPUs (Intel Xeon).", "Our DFT code, r²SCAN single point with band energies (20 atoms, 90 k-points, bands at 4 k-points): 11 s on 4 vCPUs (AMD EPYC).", "Our DFT code, r²SCAN DFPT Γ-point phonons, permittivity and Born charges with their ground state (20 atoms, 45 k-points, further k-points of its own for the field's response): 44 s on 16 vCPUs (AMD EPYC).", "pydefect, finite-size charge corrections, 23 runs: 1 to 3 s each on 4 vCPUs, summing to 50 s.", "Its runs, timed or not, include those on the perfect crystal, and the semilocal search for the defect's structures."]}}